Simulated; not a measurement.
{"material": "amorphous Ca₄₀Zr₄₀Cu₂₀", "nominal_atomic_percent": {"Ca": 40.0, "Cu": 20.0, "Zr": 40.0}, "how_its_cells_were_made": "The learned potential PET-MAD-S 1.6 cooled 6 melts of about 100 atoms (starting temperature 1900 to 2200 K) at 21 to 24 K/ps, with its pressure corrected to DFT's, to 45% of their starting temperature, and then to 300 K in a few ps. VASP, in r²SCAN at one k-point, without spin, then relaxed each glass's atoms and volume at 0 K. So fast a quench leaves more disorder than a real glass has, and the composition may really crystallise or unmix.", "caution": "Some of these results are doubtful; see the notes after them.", "cell": "Number 1 of 6. One cell's values scatter about the glass's.", "atoms_in_the_cell": {"Ca": 40, "Cu": 20, "Zr": 40}, "structure": {"method": "A learned potential's quench, relaxed in r²SCAN by VASP.", "cubic_cell_side_angstrom": 14.121, "positions_angstrom": {"Ca": [[10.09, 10.23, 8.98], [8.41, 11.25, 2.2], [13.13, 7.89, 3.97], [7.0, 4.53, 2.82], [12.48, 1.31, 4.61], [9.04, 12.38, 6.13], [12.17, 13.0, 0.34], [11.69, 2.39, 1.34], [6.76, 8.14, 3.77], [10.17, 6.43, 8.41], [12.07, 13.67, 7.81], [0.25, 4.47, 4.67], [8.8, 1.95, 6.98], [13.39, 8.35, 10.46], [12.38, 9.23, 0.39], [7.12, 6.69, 12.64], [8.94, 3.45, 10.22], [11.99, 11.71, 3.67], [12.84, 5.57, 1.44], [9.39, 7.27, 1.51], [8.55, 13.98, 13.77], [3.8, 7.79, 7.24], [8.6, 0.97, 3.35], [3.29, 4.38, 6.55], [10.5, 4.81, 4.66], [6.94, 8.87, 8.19], [9.86, 8.69, 5.37], [14.06, 6.61, 7.47], [13.23, 10.22, 6.83], [12.02, 1.77, 11.82], [6.91, 5.22, 6.15], [12.78, 11.75, 11.1], [12.48, 3.33, 8.46], [6.02, 5.36, 9.51], [9.15, 10.25, 12.56], [8.4, 3.43, 13.83], [1.32, 1.58, 7.82], [9.28, 13.69, 10.24], [11.38, 5.68, 12.25], [5.83, 11.19, 5.47]], "Cu": [[4.73, 7.72, 10.44], [13.94, 14.05, 9.88], [6.73, 11.53, 13.68], [0.26, 11.21, 1.32], [2.25, 3.52, 12.9], [6.12, 13.4, 3.5], [0.58, 2.66, 2.55], [0.01, 13.82, 12.56], [1.32, 4.38, 8.68], [6.2, 1.46, 13.47], [6.7, 0.1, 5.81], [7.43, 11.36, 9.69], [2.14, 6.49, 3.66], [1.48, 8.32, 5.41], [4.6, 6.39, 4.54], [5.98, 3.85, 12.14], [1.37, 9.04, 8.12], [6.13, 1.7, 1.83], [13.82, 4.02, 13.44], [5.56, 11.06, 2.57]], "Zr": [[0.6, 13.75, 2.55], [3.99, 11.3, 12.77], [6.06, 9.8, 11.32], [1.48, 8.11, 1.54], [5.89, 13.02, 11.51], [6.49, 13.55, 8.46], [6.26, 1.72, 10.71], [1.87, 4.75, 1.13], [3.71, 4.22, 3.32], [4.77, 3.62, 0.43], [4.36, 6.59, 1.4], [3.6, 8.78, 3.75], [1.12, 1.76, 11.12], [4.34, 11.53, 9.05], [3.92, 13.72, 6.52], [0.88, 13.1, 5.49], [3.36, 12.91, 3.63], [3.7, 1.21, 12.64], [3.85, 0.47, 9.65], [3.24, 10.58, 1.38], [2.26, 6.72, 10.2], [3.9, 5.59, 12.42], [3.48, 3.49, 10.17], [6.02, 9.2, 0.54], [2.13, 13.17, 0.11], [2.5, 10.8, 6.33], [5.39, 2.14, 7.69], [3.61, 8.4, 13.06], [0.63, 1.7, 0.14], [1.19, 10.18, 13.14], [3.22, 1.44, 1.8], [1.37, 12.16, 8.49], [0.95, 6.86, 13.02], [0.49, 4.67, 11.1], [5.18, 1.69, 4.38], [1.15, 10.56, 3.62], [2.04, 12.73, 11.1], [2.59, 9.68, 10.34], [5.3, 13.35, 0.89], [2.14, 1.49, 4.54]]}}, "density": {"method": "The volume that VASP's r²SCAN gave after the learned potential's quench.", "known_error": "Against 31 measured amorphous metals it was 3% high on average, and its root-mean-square error in a change was 9%.", "g_per_cm3": 3.85}, "resistivity": {"method": "Calculated by the Kubo–Greenwood formula, in r²SCAN without spin, by our plane-wave PAW DFT code, at 500 eV on a shifted 3×3×3 mesh. The formula's delta function is broadened to a half-width of 0.1 eV at 1/e of its height. The conductivity is averaged over the axes. The structure is VASP's relaxed one, with no thermal motion, so the temperature enters only by the Fermi function. Spin–orbit coupling, localisation beyond the cell, and a real sample's impurities, voids and surfaces are left out.", "known_error": "It narrowly missed our bar on 93 measured amorphous metals with under 40% of Mn, Fe and Co. It was about 10% low on average, and the root-mean-square error of the logarithm was 26% (32% among films), against 53% for one constant. By a split made afterwards, the 71 that are based on transition metals give 21% against 28%, with 83% of clearly different pairs in the right order, where our bar is 85%. All ten that measure over 300 µΩ cm came out at 0.4 to 0.7 of that. Only one of the 93 held nitrogen, and none was a boride or phosphide of an early transition metal.", "at_300_k_microohm_cm": 171.0, "at_other_broadenings_microohm_cm": {"0.05 eV": 174.0, "0.2 eV": 169.0, "0.4 eV": 174.0}, "notes_on_the_results": {"cautions": ["Among the checked alloys that were calculated at 100 to 200 µΩ cm, one constant did as well as this method (22%), so a small difference from another such alloy may not be real."]}}, "density_of_states": {"method": "Our sums over the same levels, in r²SCAN without spin, by our plane-wave PAW DFT code, each broadened by exp(−x²/s²) with s = 0.15 eV, and counting both spins.", "known_error": "It wasn't checked against measurements. A measured Sommerfeld coefficient is larger than the bare one, by the electrons' coupling to vibrations and spins.", "at_the_fermi_level_per_ev_and_atom": 0.99}, "notes_on_the_results": {"caution": ["Some or all of this alloy's cells have partly unmixed, into domains about as wide as a cell. So the values can depend on the cell's size, and needn't be a uniform glass's."]}, "run_times": ["r²SCAN ground state and Kubo–Greenwood sums in our DFT code (100 atoms): 622 s on 16 vCPUs (AMD EPYC)."]}